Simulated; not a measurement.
{"formula": "Ca3Mg2Cu2As4", "space_group": "P-3m1", "property": "spin–orbit splittings at the band edges", "method": {"name": "r²SCAN with spin–orbit coupling", "program": "dft", "known_error": "In our tests on 11 semiconductors with no atom heavier than tellurium, r²SCAN's split-off energies were typically 5% under the measured ones (in Carrier and Wei, arXiv:cond-mat/0403409), while its gaps are usually too narrow, and its spin splittings have had only one test against measurement (Sakano et al., arXiv:1205.3005)."}, "notes": ["The bands, and so the gap, were made self-consistent with spin–orbit coupling, with no atom moved.", "The crystal has an inversion, which with time reversal keeps every level twofold, so no band's spins are split."], "structure": {"cell": {"a": 4.235, "c": 15.069}, "sites": [["Ca", "1a", 0, 0, 0], ["Ca", "2c", 0, 0, 0.2604], ["Mg", "2d", "1/3", "2/3", 0.4369], ["Cu", "2d", "1/3", "2/3", 0.8689], ["As", "2d", "1/3", "2/3", 0.1302], ["As", "2d", "1/3", "2/3", 0.6195]], "relaxed_in": "r²SCAN", "starting_structure": "a calculated one, made by putting other elements into a structure from the Materials Project or the Crystallography Open Database and relaxing it with the learned potential PET-OMat"}, "values": {"r²SCAN_gap_without_the_coupling_eV": 0.57, "r²SCAN_gap_with_the_coupling_eV": 0.53, "valence_top_at": "Γ", "conduction_bottom_at": "M", "valence_spin_splitting_meV": 0, "valence_spin_splitting_coefficient_α_eV_Å": 0, "conduction_spin_splitting_meV": 0, "conduction_spin_splitting_coefficient_α_eV_Å": 0}, "ground_state": {"method": "r²SCAN", "program": "dft", "energy_above_hull_meV_per_atom": 10, "magnetic_order": "none"}, "notes_on_the_results": {"notes": ["Without the coupling, neither edge is a threefold level that lies clear of the other bands, so no split-off energy is given.", "The remaining notes are on the crystal's structure and ground state.", "At its size, the gap in r²SCAN is typically 20 to 40% too narrow, by our tests, and can be under half the real one."]}, "run_times": {"this_property": ["r²SCAN+SOC single point with band energies (11 atoms, 98 k-points, with a search for the band edges over many further k-points): 18 s on 16 vCPUs (AMD EPYC)."]}}